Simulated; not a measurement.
{"formula": "TiV5Au2", "space_group": "P-4m2", "property": "plasma frequency and Fermi velocity", "method": {"name": "r²SCAN", "program": "The DFT code and BoltzTraP2 26.3.1", "known_error": "In our tests on 28 metals, its plasma frequencies missed the measured ones by 13% in the median and were mostly too high, most of all in the magnets Fe and FeSn, at 1.7 and 2.6 times the measured."}, "notes": ["BoltzTraP2 interpolated the bands from 477 irreducible k-points. The sums over the Fermi surface are at 300 K, without spin–orbit coupling, averaged over magnetic domains. The plasma frequency is Drude's, unscreened. All electrons are taken to have one mean free path λ, which isn't calculated. Correlations that make electrons heavier are left out.", "These are the figures of the magnetic order that is given, and can change much with that order.", "The remaining notes are on the crystal's structure and ground state.", "r²SCAN can give a metal moments that are too large, or that the real one lacks, and can choose the wrong order."], "caution": "The crystal's structure or ground state is in some doubt; see the notes after the results.", "structure": {"cell": {"a": 4.909, "c": 4.938}, "sites": [["Ti", "1a", 0, 0, 0], ["V", "1d", 0, 0, 0.5], ["V", "4k", 0.2478, 0.5, 0.2573], ["Au", "2g", 0, 0.5, 0.7529]], "relaxed_in": "r²SCAN", "starting_structure": "a calculated one from the Open Quantum Materials Database"}, "values": {"plasma_frequency_eV": 2.34, "rms_fermi_velocity_1e5_m_per_s": 1.84, "resistivity_times_mean_free_path_1e-16_ohm_m2": 18.2, "lowest_plasma_frequency_eV": 2.21, "highest_plasma_frequency_eV": 2.6, "resistivity_times_mean_free_path_along_best_axis_1e-16_ohm_m2": 15.6, "resistivity_times_mean_free_path_along_worst_axis_1e-16_ohm_m2": 19.8}, "ground_state": {"method": "r²SCAN", "program": "dft", "energy_above_hull_meV_per_atom": 15, "magnetic_order": "antiferromagnetic"}, "notes_on_the_results": {"notes": ["The plasma frequency is 2.21 eV in the ab plane and 2.60 along c, with a root mean square of 2.34. On their own k-mesh, these sums have 0.92 states per eV and atom at the Fermi level.", "The resistivity times λ is 19.8 × 10⁻¹⁶ Ω m² in the ab plane and 15.6 along c, with a harmonic mean of 18.2.", "The remaining notes are on the crystal's structure and ground state.", "In its magnetic order, a distortion strains the crystal by up to 0.3%, which is averaged out in the structure that is given."]}, "run_times": {"this_property": ["r²SCAN single point with band energies, 3 runs (8 atoms, 700 k-points, spin-polarised): from 35 s (bands at 171 k-points) to 59 s (bands at 320 k-points) on 16 vCPUs (AMD EPYC), summing to 2.4 min.", "BoltzTraP2, band interpolation and Boltzmann transport, 2 runs (8 atoms, 12 bands): 5 s (171 irreducible k-points) and 6 s (477 irreducible k-points) on 4 vCPUs (Intel Xeon).", "Together these used 39 vCPU-minutes."]}}